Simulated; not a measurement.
{"material": "amorphous TeO₂", "defect": "N in place of O", "method": "These results are calculated by density functional theory, in the hybrid HSE06 unless a key names another functional. The film is modelled by 6 periodic cells, with no surface, which were chosen from 8 for a low energy and a wide gap. First the learned potential PET-MAD-S 1.6 quenched them from the melt at about 50 K/ps, with springs to keep hot anions from pairing. r²SCAN then aged each by keeping whichever of over 100 local disturbances lowered it, and r²SCAN+rVV10 relaxed it to zero stress. Plain r²SCAN then relaxed its atoms once more. Each site is a random O atom of a cell. The film only relaxes about the defect, and isn't melted or annealed with it, so an impurity that was there during growth may be bonded otherwise. Our plane-wave PAW DFT code relaxed each charge at fixed volume and spin, first in r²SCAN (500 eV) from distorted starts and from the neighbouring charges' structures, and then in HSE06 (450 eV) from the best of those, at Γ. Spin–orbit coupling and zero-point motion are left out. Charged cells have Kumagai and Oba's correction, and vertical levels that of Gake et al., both in our own code, with the film's dielectric constants from perturbation theory in r²SCAN, at Γ in one to three of its cells.", "known_error": "In our tests, mostly on vacancies, H and main-group guests in oxides and nitrides, a site's thermodynamic level in HSE06 moved by 0.05 eV in VASP at the same structures (root mean square), by 0.2 in a cell four times as large, and by 0.2 with 60% more starts, which moved a mean of six sites by 0.1. Most hardly moved, and a few by 1 eV or more. Those starts moved HSE06's vertical levels by 0.4 eV, and formation energies in both HSE06 and r²SCAN by 0.2, apart from two sites in Si₃N₄. Where we compared them, HSE06's gaps of such cells lay from about 1.5 eV under measured ones (SiO₂ and AlN) to about 1 over (Nb₂O₅), so whether a level near an edge is in a real film's gap isn't settled.", "check_against_measurements": "In HSE06, eleven vertical levels in amorphous oxides were 0.9 eV from measured absorption, photoemission and detrapping energies (root mean square), which misses our bar of 0.6, though an absorption also has the attraction that these leave out. The error in a change was 1.2 eV, against 2.1 for predicting none. HSE06's thermodynamic levels in two silicate glasses failed against redox potentials in melts: under 80% of pairs were in order, and changes were worse than predicting none. A melt compensates each charge and these cells don't, and the errors follow the defect's charge, by about 1 eV for each unit.", "definitions": "A level is the Fermi level at which two relaxed charges are equal in energy, whatever barrier lies between them. A vertical level keeps the atoms of its first charge, and has no attraction between electron and hole. Each method's edges are its own highest filled and lowest empty levels of the same cell with nothing added. They can be tail states, and they and the film's own traps can lie on the miscoordinated atoms that a fast quench leaves. U is the level at which a charge gains an electron less that at which it loses one. It is given only at sites where every carrier is on or beside the defect, so its mean needn't be the difference of the mean levels. A carrier counts as spread if under about half of it lies in a sphere of 15 atoms' volume. So small a cell can't hold a shallow, hydrogen-like state. A state with no unpaired electron is spin-restricted. Each method has its own state of each charge, which is the lowest that it found, except that one with a spread carrier has to be 0.7 eV lower to count, and one with a carrier trapped elsewhere 0.5 eV. Charges that weren't tried can be lower, as the film itself can trap further carriers. A bond is any contact within 0.45 Å of the covalent radii's sum that no third atom bridges at over 80°. Formation energies have the Fermi level at the method's own valence edge, and exchange atoms with N₂ molecules and O₂ molecules. They leave out what the glass itself gained, where undoing the defect shows a gain. An atom's spin or share is that in its Voronoi cell.", "charges_tried": ["+1", "0", "−1"], "site": "5 of 6", "place_angstrom": [-0.22, 10.76, 5.29], "bonds_of_the_O_that_was_there_in_r2scan": "Te at 1.90, Te at 2.17 Å", "the_host_cells_atoms_by_number_of_bonds_in_r2scan": {"O": {"1": 1, "2": 65, "3": 2}, "Te": {"3": 4, "4": 25, "5": 5}}, "structure_before_relaxing_made_from_the_r2scan_host": {"lattice_angstrom": [[12.574, 0.032, -0.291], [0.032, 11.665, -0.038], [-0.258, -0.028, 11.181]], "positions_angstrom": {"O1": [0.52, 10.68, 10.92], "O2": [9.91, 9.44, 11.04], "O3": [12.0, 6.35, 7.0], "O4": [8.89, 9.52, 8.34], "O5": [4.93, 3.18, 3.25], "O6": [6.46, -0.12, 7.55], "O7": [4.6, 9.56, 8.52], "O8": [0.68, 1.21, 1.85], "O9": [9.01, 0.64, 2.84], "O10": [11.09, 11.69, 1.12], "O11": [9.61, 11.72, 9.86], "O12": [6.36, 7.55, 6.19], "O13": [4.66, 12.08, 9.46], "O14": [1.42, 6.63, 9.07], "O15": [10.98, 7.54, 3.97], "O16": [11.36, 1.47, 5.53], "O17": [5.61, 6.87, 1.09], "O18": [7.03, 4.69, 2.58], "O19": [1.68, 0.6, 4.21], "O20": [7.21, 0.38, 4.92], "O21": [8.12, 9.42, 5.86], "O22": [4.59, 0.65, 3.87], "O23": [3.28, 0.11, 6.55], "O24": [2.53, 8.53, 4.22], "O25": [6.28, 4.88, 5.24], "O26": [0.02, 3.37, 7.54], "O27": [4.79, 9.3, 2.68], "O28": [5.61, 9.98, 0.07], "O29": [5.69, 5.47, 7.79], "O30": [7.09, 2.93, 7.93], "O31": [1.32, 0.84, 9.11], "O32": [3.72, 7.37, 7.41], "O33": [8.34, 7.42, 3.87], "O34": [7.58, 5.13, 9.59], "O35": [7.89, 8.66, 1.48], "O36": [6.65, 11.11, 2.4], "O37": [5.49, 1.29, 0.87], "O38": [0.52, 7.61, 2.52], "O39": [2.51, 8.98, 1.06], "O40": [3.1, 2.18, 10.62], "O41": [5.11, 4.01, 11.7], "O42": [0.84, 6.34, 4.96], "O43": [9.68, 4.63, 2.77], "O44": [0.65, 10.22, 2.67], "O45": [10.0, 9.7, 2.61], "O46": [5.34, 10.16, 5.55], "O47": [10.81, 9.16, 6.41], "O48": [1.93, 9.74, 8.71], "O49": [10.05, 4.81, 7.82], "O50": [2.04, 5.76, 11.63], "O51": [7.14, 1.06, 10.08], "O52": [2.51, 4.11, 2.59], "O53": [10.71, 2.78, 1.19], "O54": [10.77, 4.08, 5.16], "O55": [1.33, 8.16, 6.81], "O56": [4.98, 7.26, 4.18], "O57": [8.3, 6.22, 0.66], "O58": [10.3, 7.45, 8.75], "O59": [10.53, 5.27, -0.52], "O60": [3.19, 4.52, 9.29], "O61": [9.31, 2.81, 9.74], "O62": [8.18, 2.91, 4.42], "O63": [10.93, 11.56, 7.61], "O64": [2.87, 2.57, 7.71], "O65": [3.0, 2.61, 5.1], "O66": [12.52, 3.76, 3.04], "O67": [0.62, 3.38, 0.46], "Te68": [6.67, 8.85, 4.73], "Te69": [9.38, 10.82, 1.13], "Te70": [9.65, 7.74, 2.56], "Te71": [0.66, 9.06, 1.11], "Te72": [5.09, 2.16, 10.44], "Te73": [8.06, 4.77, 4.2], "Te74": [10.74, 3.15, 3.32], "Te75": [2.0, 1.42, 6.29], "Te76": [3.09, 9.16, 7.18], "Te77": [2.12, -0.57, 10.08], "Te78": [0.92, 4.69, 1.84], "Te79": [2.96, 6.22, 10.08], "Te80": [5.95, 10.69, 9.18], "Te81": [5.45, 0.39, 5.89], "Te82": [9.3, 8.22, 6.93], "Te83": [7.28, 1.23, 3.2], "Te84": [7.06, 7.59, 0.18], "Te85": [10.67, 11.23, 5.78], "Te86": [1.27, 6.26, 6.94], "Te87": [11.96, 1.75, 0.25], "Te88": [10.88, 2.98, 6.72], "Te89": [5.0, 6.13, 6.02], "Te90": [8.67, 4.44, 11.09], "Te91": [3.6, 7.85, 2.86], "Te92": [8.45, 1.45, 8.8], "Te93": [0.02, 11.86, 3.44], "Te94": [11.26, 5.83, 8.82], "Te95": [3.37, 2.03, 3.28], "Te96": [0.31, 8.09, 4.4], "Te97": [7.46, 4.74, 7.73], "Te98": [5.14, 4.82, 2.17], "Te99": [10.5, 10.14, 9.27], "Te100": [1.91, 2.93, 9.31], "Te101": [4.96, 10.93, 1.55], "N102": [-0.22, 10.76, 5.29]}}, "gap_in_hse06_ev": 3.88, "gap_in_r2scan_ev": 3.06, "levels": [{"charges": "+1/0", "above_valence_edge_in_hse06_ev": 2.2, "below_conduction_edge_in_hse06_ev": 1.68, "above_valence_edge_in_r2scan_ev": 1.68}, {"charges": "0/−1", "above_valence_edge_in_hse06_ev": 1.44, "below_conduction_edge_in_hse06_ev": 2.44, "above_valence_edge_in_r2scan_ev": 1.04}, {"charges": "+1/−1", "above_valence_edge_in_hse06_ev": 1.82, "below_conduction_edge_in_hse06_ev": 2.06, "above_valence_edge_in_r2scan_ev": 1.36}], "vertical_levels": [{"from_charge": "+1", "to_charge": "0", "above_valence_edge_in_hse06_ev": 3.84, "below_conduction_edge_in_hse06_ev": 0.03}, {"from_charge": "0", "to_charge": "+1", "above_valence_edge_in_hse06_ev": -0.1, "below_conduction_edge_in_hse06_ev": 3.98, "notes_on_hse06": ["Here it lies within the valence band."]}, {"from_charge": "0", "to_charge": "−1", "above_valence_edge_in_hse06_ev": 2.44, "below_conduction_edge_in_hse06_ev": 1.43}, {"from_charge": "−1", "to_charge": "0", "above_valence_edge_in_hse06_ev": 0.52, "below_conduction_edge_in_hse06_ev": 3.35}], "u_by_charge_in_hse06_ev": {"0": -0.76}, "states_in_hse06": [{"charge": "+1", "unpaired_electrons": 0, "carriers": "on or beside the defect", "lowest_of_the_charges_tried_at_fermi_levels": "below 1.82 eV", "formation_energy_in_hse06_ev": 2.23, "formation_energy_in_r2scan_ev": 2.62, "correction_included_in_hse06_ev": 0.05, "bonds_of_the_added_N": "Te at 2.01, Te at 2.06, Te at 2.21 Å", "trapped_pairs": [{"what": "two holes, on a Te that five or six short bonds show to be hexavalent", "mainly_on": [{"atom": "Te96", "from_the_added_atom_angstrom": 2.0, "bonds": "O at 1.91, O at 1.91, O at 1.92, O at 2.01, N at 2.01, O at 2.01 Å"}]}], "unpaired_electrons_tried_in_either_method": [0, 2], "starts": {"HSE06": 1, "r²SCAN": 12}, "largest_force_ev_per_angstrom": 0.021, "relaxed_positions_of_atoms_that_moved_over_0.15_angstrom": {"O3": [11.86, 6.02, 6.8], "O4": [8.89, 9.35, 8.51], "O8": [0.67, 1.35, 1.92], "O11": [9.76, 11.64, 9.79], "O14": [1.11, 6.73, 8.9], "O15": [11.08, 7.85, 4.25], "O16": [11.6, 1.03, 5.45], "O17": [5.76, 6.81, 1.26], "O20": [7.22, 0.2, 4.86], "O21": [8.05, 9.4, 6.06], "O23": [3.46, 0.17, 6.64], "O24": [2.29, 8.76, 4.26], "O25": [6.09, 5.01, 4.97], "O26": [0.14, 3.07, 7.42], "O27": [4.63, 9.31, 2.71], "O29": [5.8, 5.31, 7.71], "O30": [7.25, 2.85, 7.94], "O32": [3.4, 7.47, 7.55], "O33": [8.49, 7.53, 4.09], "O35": [8.04, 8.57, 1.61], "O38": [0.31, 7.98, 2.67], "O39": [2.43, 8.81, 0.87], "O40": [3.12, 2.33, 10.6], "O42": [0.86, 6.44, 4.78], "O43": [9.64, 4.43, 2.9], "O44": [1.08, 10.48, 2.38], "O47": [10.74, 8.91, 6.59], "O49": [9.94, 4.46, 7.82], "O50": [1.67, 5.85, 11.46], "O51": [7.18, 0.87, 10.03], "O54": [10.79, 3.66, 5.19], "O55": [0.89, 8.17, 6.51], "O56": [4.65, 7.38, 4.37], "O57": [8.46, 6.17, 0.66], "O58": [10.26, 7.17, 8.67], "O59": [10.59, 5.13, -0.59], "O60": [2.99, 4.72, 9.22], "O61": [9.3, 2.65, 9.85], "O62": [8.02, 2.8, 4.51], "O63": [10.99, 11.29, 7.49], "Te68": [6.66, 8.86, 4.88], "Te70": [9.74, 7.81, 2.76], "Te73": [8.05, 4.62, 4.18], "Te74": [10.81, 2.98, 3.26], "Te76": [3.21, 9.28, 7.25], "Te79": [2.61, 6.41, 9.98], "Te82": [9.17, 8.06, 7.09], "Te84": [7.18, 7.52, 0.32], "Te85": [10.81, 10.77, 5.7], "Te86": [1.1, 6.28, 6.79], "Te88": [11.06, 2.5, 6.63], "Te91": [3.45, 7.91, 3.0], "Te93": [0.17, 11.76, 3.44], "Te94": [11.2, 5.54, 8.68], "Te96": [0.36, 8.28, 4.57], "Te97": [7.64, 4.65, 7.71], "N102": [-0.04, 10.2, 4.99]}}, {"charge": "0", "unpaired_electrons": 1, "carriers": "on or beside the defect", "formation_energy_in_hse06_ev": 4.44, "formation_energy_in_r2scan_ev": 4.3, "bonds_of_the_added_N": "Te at 2.00, Te at 2.16 Å", "atoms_with_most_spin": [{"atom": "N102", "spin": 0.72}], "unpaired_electrons_tried_in_either_method": [1], "starts": {"HSE06": 1, "r²SCAN": 12}, "largest_force_ev_per_angstrom": 0.021, "relaxed_positions_of_atoms_that_moved_over_0.15_angstrom": {"O15": [11.03, 7.69, 3.98]}}, {"charge": "−1", "unpaired_electrons": 0, "lowest_of_the_charges_tried_at_fermi_levels": "above 1.82 eV", "formation_energy_in_hse06_ev": 5.88, "formation_energy_in_r2scan_ev": 5.34, "correction_included_in_hse06_ev": 0.07, "bonds_of_the_added_N": "Te at 1.92, Te at 1.96 Å", "unpaired_electrons_tried_in_either_method": [0], "starts": {"HSE06": 1, "r²SCAN": 7}, "largest_force_ev_per_angstrom": 0.037, "relaxed_positions_of_atoms_that_moved_over_0.15_angstrom": {"Te93": [0.02, 11.8, 3.67]}}]}